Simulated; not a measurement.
{"formula": "SrSiO3", "space_group": "C2/c", "property": "a structure, formation energy and energy above competing phases from up to four learned potentials", "method": {"name": "a look by learned potentials, starting from the crystal as relaxed in r²SCAN", "program": "UPET 0.3.1; MACE 0.3.16; ASE 3.30", "run_in": "the learned potential PET-MAD", "as_run": ["Learned potentials relaxed the crystal again, with its symmetry kept, so the structure and all values here come from their relaxations and not from DFT's. They give no moments and no gap. This is PET-MAD's structure."], "in_general": "Up to four learned potentials, and not DFT, relax the crystal, its elements and its likeliest competing phases: PET-MAD 1.6 and PET-OMATPES, which learned r²SCAN, and PET-OMat and MACE-MPA-0, which learned PBE. The first that suits it gives the values. None has dispersion or tells magnetic orders apart. For nine in ten dense, nonmagnetic crystals, volume was within 1% of r²SCAN's, and energy above competing phases within 25 meV per atom. ASE relaxes each structure, and our own scripts compare their energies. A gas is taken as a solid, with a fixed correction to r²SCAN's gas in the potentials that learned that functional."}, "notes": ["potential | learned from | space group | volume (Å³ per atom) | formation energy (eV per atom) | height above the lowest mixture (meV per atom) | height above the formula's lowest other listed structure (meV per atom)", "Fixed settings of the potentials' relaxations of a crystal and its competing phases, unless a run says otherwise: BFGS moves the atoms and the cell together, in steps of up to 0.15 Å, until the forces are under 0.003 eV/Å or ten energies in a row lie within 0.04 meV per atom. It stops after 300 steps, or fewer in a cell of over 20 atoms, and has then settled only if its energy moved by under 2 meV per atom in the last fifth of those steps."], "values": {"volume_in_a_learned_potential_at_its_own_relaxed_structure_in_Å³_per_atom": 14.96, "formation_energy_in_a_learned_potential_at_its_own_relaxed_structures_in_eV_per_atom": -3.284, "energy_above_competing_phases_in_a_learned_potential_at_its_own_relaxed_structures_in_meV_per_atom": -64}, "structure": {"cell": {"a": 12.346, "b": 7.152, "c": 10.892, "beta": 111.61}, "sites": [["Sr", "4c", 0.25, 0.25, 0], ["Sr", "8f", 0.0869, 0.2404, 0.4991], ["Si", "4e", 0, 0.8316, 0.25], ["Si", "8f", 0.1239, 0.4579, 0.2463], ["O", "4e", 0, 0.3686, 0.25], ["O", "8f", 0.0472, 0.0654, 0.8892], ["O", "8f", 0.1067, 0.3105, 0.7482], ["O", "8f", 0.127, 0.4079, 0.105], ["O", "8f", 0.2224, 0.4059, 0.3846]], "relaxed_in": "r²SCAN", "starting_structure": "a measured one from the Crystallography Open Database"}, "notes_on_the_results": {"notes": ["Learned potentials relaxed the crystal again, with its symmetry kept, so the structure and all values here come from their relaxations and not from DFT's. They give no moments and no gap. This is PET-MAD's structure.", "Relaxed SrSiO₃: space group C2/c, 30 atoms in the primitive cell, 14.96 Å³ per atom, 3.63 g/cm³", "{\"group\": \"C2/c\", \"cell\": {\"a\": 12.381, \"b\": 7.168, \"c\": 10.88, \"beta\": 111.65}, \"sites\": [[\"Sr\", \"4c\", 0.25, 0.25, 0], [\"Sr\", \"8f\", 0.087, 0.2399, 0.4992], [\"Si\", \"4e\", 0, 0.8309, 0.25], [\"Si\", \"8f\", 0.1235, 0.458, 0.2462], [\"O\", \"4e\", 0, 0.3686, 0.25], [\"O\", \"8f\", 0.0473, 0.0663, 0.8893], [\"O\", \"8f\", 0.1065, 0.3108, 0.7481], [\"O\", \"8f\", 0.1265, 0.4081, 0.1048], [\"O\", \"8f\", 0.2219, 0.406, 0.3846]]}", "Neighbours: Sr1 and Sr2 have 8 O at 2.46 to 2.74 Å. Si1 and Si2 have 4 O at 1.59 to 1.67 Å [SiO₄ tetrahedron, angles 105 to 125°]. O1 and O3 have 2 Si at 1.67 Å (135° apart) and 2 Sr at 2.68 to 2.70 Å. O2, O4 and O5 have 1 Si at 1.59 Å and 3 Sr at 2.46 to 2.74 Å. The shortest Si–Si distance is 3.09 Å and Sr–Si 3.32 Å.", "PET-MAD | r²SCAN | C2/c | 14.96 | −3.284 | −64 | −20", "PET-OMATPES | r²SCAN | C2/c | 14.92 | −3.254 | −55 | −17", "PET-OMat | PBE | C2/c | 15.38 | −3.019 | −64 | −22", "MACE-MPA-0 | PBE | C2/c | 15.47 | −2.975 | −69 | −22", "Each potential's energies are on its own scale. It relaxed the elements too, and the listed phases that were likeliest to compete: 10 compounds of other formulas and 2 other structures of this formula. In PET-MAD the energy above these competing phases is −64 meV per atom, which is the height above the mixture.", "In PET-MAD and PET-OMATPES, the lowest mixture is 70% Sr₂SiO₄ (from the Materials Project, space group P2_1/c) and 30% SiO₂ (from the Materials Project, space group P3_221), by atoms. In PET-OMat and MACE-MPA-0, it is 70% Sr₂SiO₄ (from the Materials Project, space group P2_1/c) and 30% SiO₂ (from the Materials Project, space group I-42d), by atoms. In each potential, the formula's lowest other listed structure is SrSiO₃ (from the Materials Project, space group P-1).", "Relaxing the crystal took 15 steps in PET-MAD, 16 steps in PET-OMATPES (from PET-MAD's result), 20 steps in PET-OMat and 22 steps in MACE-MPA-0."]}, "run_times": {"this_calculation": ["The learned potentials MACE-MPA-0, PET-MAD, PET-OMat and PET-OMATPES, relaxation in each, 18 runs: from 16 s (1 atom) to 2.1 min (84 atoms) on 4 vCPUs, summing to 14 min."]}}